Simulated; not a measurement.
{"formula": "LiI2Br", "space_group": "P1", "property": "spin–orbit splittings at the band edges", "method": {"name": "r²SCAN with spin–orbit coupling", "program": "dft", "known_error": "In our tests on 11 semiconductors with no atom heavier than tellurium, r²SCAN's split-off energies were typically 5% under the measured ones (in Carrier and Wei, arXiv:cond-mat/0403409), while its gaps are usually too narrow, and its spin splittings have had only one test against measurement (Sakano et al., arXiv:1205.3005)."}, "notes": ["The bands, and so the gap, were made self-consistent with spin–orbit coupling, with no atom moved.", "Coordinates of k are in the reciprocal axes of the conventional cell.", "The remaining notes are on the crystal's structure and ground state.", "The gap of a halide in r²SCAN+rVV10 is typically 25 to 35% too narrow, by our tests."], "caution": "The crystal's structure or ground state is in some doubt; see the notes after the results.", "structure": {"cell": {"a": 4.231, "b": 4.212, "c": 16.436, "alpha": 88.35, "beta": 88.61, "gamma": 62.57}, "sites": [["Li", "1a", 0, 0, 0], ["Li", "1a", 0.3475, 0.3721, 0.7938], ["I", "1a", 0.3043, 0.1486, 0.4402], ["I", "1a", 0.6039, -0.0923, 0.1383], ["I", "1a", 0.8959, 0.5827, 0.2886], ["I", "1a", 0.983, 0.4467, 0.5858], ["Br", "1a", 0.3372, 0.35, 0.9501], ["Br", "1a", 0.6913, 0.7139, 0.7582]], "relaxed_in": "r²SCAN+rVV10", "starting_structure": "a calculated one from the Alexandria database"}, "values": {"r²SCAN_gap_without_the_coupling_eV": 1.29, "r²SCAN_gap_with_the_coupling_eV": 1.21, "valence_top_at": "near k = (0.02, 0.01, −0.46)", "conduction_bottom_at": "near k = (0.42, 0.44, 0.25)", "valence_spin_splitting_meV": 15, "valence_spin_splitting_coefficient_α_eV_Å": 0.24, "conduction_spin_splitting_meV": 9}, "ground_state": {"method": "r²SCAN+rVV10", "program": "dft", "energy_above_hull_meV_per_atom": 52, "magnetic_order": "none"}, "notes_on_the_results": {"notes": ["Without the coupling, neither edge is a threefold level that lies clear of the other bands, so no split-off energy is given.", "Spins at the valence edge: the band's two branches lie 15 meV apart. The edge lies 0.035 Å⁻¹ from the zone-boundary point k = (0, 0, 0.5), where time reversal makes them meet, and 3.4 meV higher than the band there. Near that point they part by 2αk, with a linear coefficient α of 0.24 eV Å roughly along [1 1 0] and next to nothing across it. The spins keep mostly to one axis, roughly along [1 0 −3]. Their component along it makes up 100% of their squared length, with each direction of k weighted by its splitting squared. Rashba's pattern makes up 52% of the spins' squared length, with the same weights.", "Spins at the conduction edge: the band's two branches lie 8.8 meV apart. The edge lies 0.157 Å⁻¹ from the zone-boundary point k = (0.5, 0.5, 0.5), where time reversal makes them meet, and 8.4 meV lower than the band there. Near that point they part by 2αk, with α of 0.10 eV Å roughly along [3 −2 0] and next to nothing across it. But the edge lies in a direction in which they part far less, so it has been moved by something else, and no linear coefficient describes it.", "The remaining notes are on the crystal's structure and ground state.", "The crystal's relaxation moved far from the starting structure."]}, "run_times": {"this_property": ["r²SCAN single point (8 atoms, 48 k-points): 13 s on 4 vCPUs (Intel Xeon).", "r²SCAN single point (8 atoms, 180 k-points): 16 s on 16 vCPUs (Intel Xeon).", "r²SCAN single point with band energies (8 atoms, 48 k-points, bands at 138 k-points): 18 s on 16 vCPUs (Intel Xeon).", "r²SCAN single point with band energies (8 atoms, 48 k-points, bands at 37 k-points): 19 s on 4 vCPUs (Intel Xeon).", "r²SCAN+SOC single point with band energies (8 atoms, 48 k-points, with a search for the band edges over many further k-points): 60 s on 16 vCPUs (Intel Xeon).", "Together these used 27 vCPU-minutes."]}}